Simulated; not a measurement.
{"formula": "Ca3Ni8Ga", "space_group": "R3m", "property": "magnetic moments under pressure", "method": {"name": "r²SCAN, from cells of slightly less and more volume with the shape and atoms relaxed, at 0 K", "program": "dft", "known_error": "In our tests of r²SCAN on three strongly magnetic metals, the net moment's fall with pressure was within 12% of the measured one in two of them, but three times too small in YFe₂, and in 29 crystals whose d ln m/d ln V was 1 or more, another meta-GGA found no magnetic order in half, and typically differed by a factor of two in the rest."}, "caution": "The crystal's structure or ground state is in some doubt; see the notes after the results.", "values": {"log_moment_slope_with_log_volume": 7.0, "hydrostatic_bulk_modulus_GPa": 111}, "structure": {"cell": {"a": 4.936, "c": 24.211}, "sites": [["Ca", "3a", 0, 0, 0], ["Ca", "3a", 0, 0, 0.1275], ["Ca", "3a", 0, 0, 0.5072], ["Ni", "3a", 0, 0, 0.3143], ["Ni", "3a", 0, 0, 0.8149], ["Ni", "9b", 0.1655, 0.8345, 0.9013], ["Ni", "9b", 0.1701, 0.8299, 0.3953], ["Ga", "3a", 0, 0, 0.63]], "relaxed_in": "r²SCAN", "starting_structure": "a calculated one from the Alexandria database"}, "ground_state": {"method": "r²SCAN", "program": "dft", "energy_above_hull_meV_per_atom": 67, "magnetic_order": "ferromagnetic", "kind_of_order_is_decided_in_this_method": false}, "notes_on_the_results": {"notes": ["With 2% less and more volume (steps of 0.02 in ln V), and the shape and atoms relaxed, in the same magnetic order, the pressure changes by +2.32 and −2.12 GPa, which is a bulk modulus of 111 GPa. Each 1% of volume changes a by 0.35% and c by 0.30%.", "The integral of the spin density's size, which is 0.17 μB per atom, changes by −16.69% when squeezed and by +11.30% when stretched, so d ln m/d ln V is 7.00. The net moment changes by −0.194 and +0.132 μB per formula unit.", "The remaining notes are on the crystal's structure and ground state.", "The magnetic order is undecided, since the lowest states are too close to rank with confidence. DFT often gives a metal weak moments that the real one lacks, so this one's may not be real."]}, "run_times": {"this_property": ["r²SCAN relaxation in a fixed cell, 5 runs (12 atoms, 500 k-points, spin-polarised): from 55 s (3 steps) to 96 s (4 steps) on 16 vCPUs (Intel Xeon), summing to 7.0 min."]}}